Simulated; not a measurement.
{"formula": "V3Zn2", "space_group": "I4/mmm", "property": "magnetic ground state among collinear orders", "method": {"name": "r²SCAN", "program": "dft", "known_error": "On metals of V to Ni other than oxides and halides in our tests, it told rightly whether a magnet has a net moment or is an antiferromagnet in 82 of 96, made strong magnets' net moments 14% too large on average, and gave moments to 13 of 22 that have no magnetic order. Its competing phases and elements may have used any of our builds. Put on one zero, their energies agreed within 0.13 meV per atom in nine of ten, but about one magnetic run in fifty ended in another state."}, "notes": ["The moments are spins alone, and a site's is that within a sphere whose radius is about 0.4 of its atom's shortest bond.", "A label such as V1 counts that element's sites, in the structure's order.", "Plain r²SCAN's moments in the antiferromagnetic metals that we tested were about right where the measured ones are large, but 1 to 2 μB too high where those are about 2 μB or less. Plain r²SCAN also gives moments, small or large, to many metals that have no magnetic order."], "caution": "Some of these results are doubtful; see the notes after them.", "values": {"magnetic_order": "antiferromagnetic", "kind_of_order_is_decided_in_this_method": true, "net_moment_μB_per_formula_unit": 0.0, "site_moments_μB": {"V1": [1.5, -1.5], "V2": [1.05, -1.05]}, "list_of_orders": [{"order": "the ground state's order (spins opposed in all of the V1–V1 pairs at 2.53 Å)", "energy_meV_per_magnetic_atom": -52}, {"order": "no moments", "energy_meV_per_magnetic_atom": 0}, {"order": "spins opposed in half of the V1–V1 pairs at 2.53 Å (0.8 μB on only 1/3 of the V)", "energy_meV_per_magnetic_atom": 0.7}]}, "structure": {"cell": {"a": 2.559, "c": 20.95}, "sites": [["V", "2a", 0, 0, 0], ["V", "4e", 0, 0, 0.199], ["Zn", "4e", 0, 0, 0.4012]], "relaxed_in": "r²SCAN", "starting_structure": "a calculated one from the Alexandria database"}, "ground_state": {"method": "r²SCAN", "program": "dft", "energy_above_hull_meV_per_atom": 0}, "notes_on_the_results": {"notes": ["By their coarse meshes of k-points, the list's energies can be several meV off.", "Spins are opposed in all of the V1–V1 pairs at 2.56 Å and in all of the V2–V2 pairs at 2.56 Å.", "This is the lowest state found from 11 collinear starts. The list's distances and energies, per V, are from rougher runs with fewer k-points, on the structure relaxed from parallel spins. With the two compared states relaxed and with the full k-points, this state lies 60 meV per V below the state without moments.", "In its magnetic order, a distortion strains the crystal by up to 2.9%, which is averaged out in the structure that is given."]}}